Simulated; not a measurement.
{"series": "Core levels after adsorption of SiMe3(NMe2) on Ru(0001)", "what_changes": "how the surface is ended", "about": "These values are gathered from the members' own records, and the series may have further members that aren't given here. A pair of members is compared in the methods that have both. The methods disagree on it if two put it in opposite orders, each by more than any stated margin, and it's otherwise too close to tell if one is within that margin. Signs are counted likewise. A percentage is null where the mean size is within the margin. Agreement between methods doesn't show that they're right.", "quantities": [{"quantity": "Si 2p3/2 binding energy from the Fermi level, in eV", "methods_and_checks": ["Plane-wave PAW DFT in VASP 6.6.1, as the difference of total energies with and without a core hole, corrected on a surface for the hole's periodic images. Each functional takes the same structure, which r²SCAN+rVV10 in our DFT code relaxed, mostly from a learned potential's proposal. Each element's binding energies are tied to one measured line, so the functionals' agreement on their size shows little, and it's their changes between members that test them. The runs have a frozen core, and on our test molecules r²SCAN's 2p shifts of Al, Si, P and S were on average 6 to 7% larger than all-electron PySCF's, by up to 0.6 eV, and some metals' were off by as large a share or more. A small shift whose initial- and final-state parts nearly cancel can be off by a larger one. A member with unlike atoms of an element gives the sort that its note names. Unless the quantity names an element, that atom can be of another element from one member to the next, as the one that binds comes first. Outside metals each face has its own zero, its vacuum level, so a change of binding energy between faces includes that of their potentials, and spectra wouldn't show it as it stands. Members can differ in their site and coverage, and their own records have the known errors."], "members": [{"member": "bare Ru(0001)", "note": "2p3/2 of Si in SiMe3(NMe2), bonded to N and 3 C; its own record has a doubt; its sort is unchecked against measurements. With a hole in every cell the work function is under 2 eV, so the species probably draws too many electrons.", "r²SCAN": 101.15, "RPBE": 101.09, "PBEsol": 100.99}, {"member": "Ru(0001), with a full layer of H in fcc hollows", "note": "2p3/2 of Si in SiMe3(NMe2) (which has no bond to the surface), bonded to N and 3 C; its own record has a doubt; its sort is unchecked against measurements. With a hole in every cell the work function is under 2 eV, so the species probably draws too many electrons.", "r²SCAN": 100.17, "RPBE": 100.22, "PBEsol": 100.16}, {"member": "Ru(0001), with a quarter layer of O in hcp hollows (2×2)", "note": "2p3/2 of Si in SiMe3(NMe2), bonded to N and 3 C; its own record has a doubt; its sort is unchecked against measurements. With a hole in every cell the work function is under 2 eV, so the species probably draws too many electrons.", "r²SCAN": 100.66, "RPBE": 100.68, "PBEsol": 100.6}], "agreement": {"margin": 0.1, "all methods": {"on_each_member's_sign": {"agree": 3, "disagree": 0}, "on_each_pair's_order": {"agree": 3, "disagree": 0}}, "RPBE against r²SCAN": {"on_each_member's_sign": {"agree": 3, "disagree": 0}, "on_each_pair's_order": {"agree": 3, "disagree": 0}, "mean_difference": 0.00333, "mean_absolute_difference_as_percent_of_the_mean_size": 0.0, "mean_absolute_difference_in_changes_between_members_as_percent_of_their_mean_size": 11.2}, "PBEsol against r²SCAN": {"on_each_member's_sign": {"agree": 3, "disagree": 0}, "on_each_pair's_order": {"agree": 3, "disagree": 0}, "mean_difference": -0.0767, "mean_absolute_difference_as_percent_of_the_mean_size": 0.1, "mean_absolute_difference_in_changes_between_members_as_percent_of_their_mean_size": 15.3}}}, {"quantity": "shift from free SiMe3(NMe2)'s Si bonded to N and 3 C, in eV", "methods_and_checks": ["Plane-wave PAW DFT in VASP 6.6.1, as the difference of total energies with and without a core hole, corrected on a surface for the hole's periodic images. Each functional takes the same structure, which r²SCAN+rVV10 in our DFT code relaxed, mostly from a learned potential's proposal. Each element's binding energies are tied to one measured line, so the functionals' agreement on their size shows little, and it's their changes between members that test them. The runs have a frozen core, and on our test molecules r²SCAN's 2p shifts of Al, Si, P and S were on average 6 to 7% larger than all-electron PySCF's, by up to 0.6 eV, and some metals' were off by as large a share or more. A small shift whose initial- and final-state parts nearly cancel can be off by a larger one. A member with unlike atoms of an element gives the sort that its note names. Unless the quantity names an element, that atom can be of another element from one member to the next, as the one that binds comes first. Outside metals each face has its own zero, its vacuum level, so a change of binding energy between faces includes that of their potentials, and spectra wouldn't show it as it stands. Members can differ in their site and coverage, and their own records have the known errors."], "members": [{"member": "bare Ru(0001)", "note": "2p3/2 of Si in SiMe3(NMe2), bonded to N and 3 C; counted from free SiMe3(NMe2)'s Si bonded to N and 3 C; its own record has a doubt; its sort is unchecked against measurements. With a hole in every cell the work function is under 2 eV, so the species probably draws too many electrons.", "r²SCAN": 0.34, "RPBE": 0.17, "PBEsol": 0.31}, {"member": "Ru(0001), with a full layer of H in fcc hollows", "note": "2p3/2 of Si in SiMe3(NMe2) (which has no bond to the surface), bonded to N and 3 C; counted from free SiMe3(NMe2)'s Si bonded to N and 3 C; its own record has a doubt; its sort is unchecked against measurements. With a hole in every cell the work function is under 2 eV, so the species probably draws too many electrons.", "r²SCAN": -0.68, "RPBE": -0.73, "PBEsol": -0.67}, {"member": "Ru(0001), with a quarter layer of O in hcp hollows (2×2)", "note": "2p3/2 of Si in SiMe3(NMe2), bonded to N and 3 C; counted from free SiMe3(NMe2)'s Si bonded to N and 3 C; its own record has a doubt; its sort is unchecked against measurements. With a hole in every cell the work function is under 2 eV, so the species probably draws too many electrons.", "r²SCAN": 0.01, "RPBE": -0.09, "PBEsol": 0.04}], "agreement": {"margin": 0.1, "all methods": {"on_each_member's_sign": {"agree": 2, "disagree": 0, "too_close_to_tell": 1}, "on_each_pair's_order": {"agree": 3, "disagree": 0}}, "RPBE against r²SCAN": {"on_each_member's_sign": {"agree": 2, "disagree": 0, "too_close_to_tell": 1}, "on_each_pair's_order": {"agree": 3, "disagree": 0}, "mean_difference": -0.107, "mean_absolute_difference_as_percent_of_the_mean_size": 31.1, "mean_absolute_difference_in_changes_between_members_as_percent_of_their_mean_size": 11.8}, "PBEsol against r²SCAN": {"on_each_member's_sign": {"agree": 2, "disagree": 0, "too_close_to_tell": 1}, "on_each_pair's_order": {"agree": 3, "disagree": 0}, "mean_difference": 0.00333, "mean_absolute_difference_as_percent_of_the_mean_size": 6.8, "mean_absolute_difference_in_changes_between_members_as_percent_of_their_mean_size": 5.9}}}, {"quantity": "N 1s binding energy from the Fermi level, in eV", "methods_and_checks": ["Plane-wave PAW DFT in VASP 6.6.1, as the difference of total energies with and without a core hole, corrected on a surface for the hole's periodic images. Each functional takes the same structure, which r²SCAN+rVV10 in our DFT code relaxed, mostly from a learned potential's proposal. Each element's binding energies are tied to one measured line, so the functionals' agreement on their size shows little, and it's their changes between members that test them. The runs have a frozen core, and on our test molecules r²SCAN's 2p shifts of Al, Si, P and S were on average 6 to 7% larger than all-electron PySCF's, by up to 0.6 eV, and some metals' were off by as large a share or more. A small shift whose initial- and final-state parts nearly cancel can be off by a larger one. A member with unlike atoms of an element gives the sort that its note names. Unless the quantity names an element, that atom can be of another element from one member to the next, as the one that binds comes first. Outside metals each face has its own zero, its vacuum level, so a change of binding energy between faces includes that of their potentials, and spectra wouldn't show it as it stands. Members can differ in their site and coverage, and their own records have the known errors."], "members": [{"member": "bare Ru(0001)", "note": "1s of N in SiMe3(NMe2), bonded to 2 C and Si, and to Ru of the surface; its sort is unchecked against measurements", "r²SCAN": 399.37, "RPBE": 399.36, "PBEsol": 399.43}, {"member": "Ru(0001), with a full layer of H in fcc hollows", "note": "1s of N in SiMe3(NMe2) (which has no bond to the surface), bonded to 2 C and Si; its own record has a doubt; its sort is unchecked against measurements. With a hole in every cell the work function is under 2 eV, so the species probably draws too many electrons.", "r²SCAN": 397.84, "RPBE": 397.91, "PBEsol": 397.99}, {"member": "Ru(0001), with a quarter layer of O in hcp hollows (2×2)", "note": "1s of N in SiMe3(NMe2), bonded to 2 C and Si; its sort is unchecked against measurements", "r²SCAN": 398.36, "RPBE": 398.41, "PBEsol": 398.47}], "agreement": {"margin": 0.1, "all methods": {"on_each_member's_sign": {"agree": 3, "disagree": 0}, "on_each_pair's_order": {"agree": 3, "disagree": 0}}, "RPBE against r²SCAN": {"on_each_member's_sign": {"agree": 3, "disagree": 0}, "on_each_pair's_order": {"agree": 3, "disagree": 0}, "mean_difference": 0.0367, "mean_absolute_difference_as_percent_of_the_mean_size": 0.0, "mean_absolute_difference_in_changes_between_members_as_percent_of_their_mean_size": 5.2}, "PBEsol against r²SCAN": {"on_each_member's_sign": {"agree": 3, "disagree": 0}, "on_each_pair's_order": {"agree": 3, "disagree": 0}, "mean_difference": 0.107, "mean_absolute_difference_as_percent_of_the_mean_size": 0.0, "mean_absolute_difference_in_changes_between_members_as_percent_of_their_mean_size": 5.9}}}, {"quantity": "shift from free SiMe3(NMe2)'s N bonded to 2 C and Si, in eV", "methods_and_checks": ["Plane-wave PAW DFT in VASP 6.6.1, as the difference of total energies with and without a core hole, corrected on a surface for the hole's periodic images. Each functional takes the same structure, which r²SCAN+rVV10 in our DFT code relaxed, mostly from a learned potential's proposal. Each element's binding energies are tied to one measured line, so the functionals' agreement on their size shows little, and it's their changes between members that test them. The runs have a frozen core, and on our test molecules r²SCAN's 2p shifts of Al, Si, P and S were on average 6 to 7% larger than all-electron PySCF's, by up to 0.6 eV, and some metals' were off by as large a share or more. A small shift whose initial- and final-state parts nearly cancel can be off by a larger one. A member with unlike atoms of an element gives the sort that its note names. Unless the quantity names an element, that atom can be of another element from one member to the next, as the one that binds comes first. Outside metals each face has its own zero, its vacuum level, so a change of binding energy between faces includes that of their potentials, and spectra wouldn't show it as it stands. Members can differ in their site and coverage, and their own records have the known errors."], "members": [{"member": "bare Ru(0001)", "note": "1s of N in SiMe3(NMe2), bonded to 2 C and Si, and to Ru of the surface; counted from free SiMe3(NMe2)'s N bonded to 2 C and Si; its sort is unchecked against measurements", "r²SCAN": 0.69, "RPBE": 0.53, "PBEsol": 0.72}, {"member": "Ru(0001), with a full layer of H in fcc hollows", "note": "1s of N in SiMe3(NMe2) (which has no bond to the surface), bonded to 2 C and Si; counted from free SiMe3(NMe2)'s N bonded to 2 C and Si; its own record has a doubt; its sort is unchecked against measurements. With a hole in every cell the work function is under 2 eV, so the species probably draws too many electrons.", "r²SCAN": -0.89, "RPBE": -0.95, "PBEsol": -0.87}, {"member": "Ru(0001), with a quarter layer of O in hcp hollows (2×2)", "note": "1s of N in SiMe3(NMe2), bonded to 2 C and Si; counted from free SiMe3(NMe2)'s N bonded to 2 C and Si; its sort is unchecked against measurements", "r²SCAN": -0.16, "RPBE": -0.26, "PBEsol": -0.11}], "agreement": {"margin": 0.1, "all methods": {"on_each_member's_sign": {"agree": 3, "disagree": 0}, "on_each_pair's_order": {"agree": 3, "disagree": 0}}, "RPBE against r²SCAN": {"on_each_member's_sign": {"agree": 3, "disagree": 0}, "on_each_pair's_order": {"agree": 3, "disagree": 0}, "mean_difference": -0.107, "mean_absolute_difference_as_percent_of_the_mean_size": 18.4, "mean_absolute_difference_in_changes_between_members_as_percent_of_their_mean_size": 6.3}, "PBEsol against r²SCAN": {"on_each_member's_sign": {"agree": 3, "disagree": 0}, "on_each_pair's_order": {"agree": 3, "disagree": 0}, "mean_difference": 0.0333, "mean_absolute_difference_as_percent_of_the_mean_size": 5.7, "mean_absolute_difference_in_changes_between_members_as_percent_of_their_mean_size": 1.9}}}, {"quantity": "C 1s binding energy from the Fermi level, in eV", "methods_and_checks": ["Plane-wave PAW DFT in VASP 6.6.1, as the difference of total energies with and without a core hole, corrected on a surface for the hole's periodic images. Each functional takes the same structure, which r²SCAN+rVV10 in our DFT code relaxed, mostly from a learned potential's proposal. Each element's binding energies are tied to one measured line, so the functionals' agreement on their size shows little, and it's their changes between members that test them. The runs have a frozen core, and on our test molecules r²SCAN's 2p shifts of Al, Si, P and S were on average 6 to 7% larger than all-electron PySCF's, by up to 0.6 eV, and some metals' were off by as large a share or more. A small shift whose initial- and final-state parts nearly cancel can be off by a larger one. A member with unlike atoms of an element gives the sort that its note names. Unless the quantity names an element, that atom can be of another element from one member to the next, as the one that binds comes first. Outside metals each face has its own zero, its vacuum level, so a change of binding energy between faces includes that of their potentials, and spectra wouldn't show it as it stands. Members can differ in their site and coverage, and their own records have the known errors."], "members": [{"member": "bare Ru(0001)", "note": "1s of C in SiMe3(NMe2), bonded to 3 H and N; its sort is unchecked against measurements", "r²SCAN": 285.54, "RPBE": 285.47, "PBEsol": 285.38}, {"member": "Ru(0001), with a full layer of H in fcc hollows", "note": "1s of C in SiMe3(NMe2) (which has no bond to the surface), bonded to 3 H and N; its sort is unchecked against measurements", "r²SCAN": 285.05, "RPBE": 285.08, "PBEsol": 285.01}, {"member": "Ru(0001), with a quarter layer of O in hcp hollows (2×2)", "note": "1s of C in SiMe3(NMe2), bonded to 3 H and Si; the mean of 2 at 284.31 and 1 at 283.78 in r²SCAN; its own record has a doubt; its sort is unchecked against measurements. With a hole in every cell the work function is under 2 eV, so the species probably draws too many electrons.", "r²SCAN": 284.13, "RPBE": 284.22, "PBEsol": 284.13}]}, {"quantity": "shift from free SiMe3(NMe2)'s C bonded to 3 H and N, in eV", "methods_and_checks": ["Plane-wave PAW DFT in VASP 6.6.1, as the difference of total energies with and without a core hole, corrected on a surface for the hole's periodic images. Each functional takes the same structure, which r²SCAN+rVV10 in our DFT code relaxed, mostly from a learned potential's proposal. Each element's binding energies are tied to one measured line, so the functionals' agreement on their size shows little, and it's their changes between members that test them. The runs have a frozen core, and on our test molecules r²SCAN's 2p shifts of Al, Si, P and S were on average 6 to 7% larger than all-electron PySCF's, by up to 0.6 eV, and some metals' were off by as large a share or more. A small shift whose initial- and final-state parts nearly cancel can be off by a larger one. A member with unlike atoms of an element gives the sort that its note names. Unless the quantity names an element, that atom can be of another element from one member to the next, as the one that binds comes first. Outside metals each face has its own zero, its vacuum level, so a change of binding energy between faces includes that of their potentials, and spectra wouldn't show it as it stands. Members can differ in their site and coverage, and their own records have the known errors."], "members": [{"member": "bare Ru(0001)", "note": "1s of C in SiMe3(NMe2), bonded to 3 H and N; counted from free SiMe3(NMe2)'s C bonded to 3 H and N; its sort is unchecked against measurements", "r²SCAN": -0.57, "RPBE": -0.75, "PBEsol": -0.58}, {"member": "Ru(0001), with a full layer of H in fcc hollows", "note": "1s of C in SiMe3(NMe2) (which has no bond to the surface), bonded to 3 H and N; counted from free SiMe3(NMe2)'s C bonded to 3 H and N; its sort is unchecked against measurements", "r²SCAN": -1.11, "RPBE": -1.17, "PBEsol": -1.11}, {"member": "Ru(0001), with a quarter layer of O in hcp hollows (2×2)", "note": "1s of C in SiMe3(NMe2), bonded to 3 H and N; counted from free SiMe3(NMe2)'s C bonded to 3 H and N; its sort is unchecked against measurements", "r²SCAN": -0.73, "RPBE": -0.84, "PBEsol": -0.71}], "agreement": {"margin": 0.1, "all methods": {"on_each_member's_sign": {"agree": 3, "disagree": 0}, "on_each_pair's_order": {"agree": 2, "disagree": 0, "too_close_to_tell": 1}}, "RPBE against r²SCAN": {"on_each_member's_sign": {"agree": 3, "disagree": 0}, "on_each_pair's_order": {"agree": 2, "disagree": 0, "too_close_to_tell": 1}, "mean_difference": -0.117, "mean_absolute_difference_as_percent_of_the_mean_size": 14.5, "mean_absolute_difference_in_changes_between_members_as_percent_of_their_mean_size": 22.2}, "PBEsol against r²SCAN": {"on_each_member's_sign": {"agree": 3, "disagree": 0}, "on_each_pair's_order": {"agree": 3, "disagree": 0}, "mean_difference": 0.00333, "mean_absolute_difference_as_percent_of_the_mean_size": 1.2, "mean_absolute_difference_in_changes_between_members_as_percent_of_their_mean_size": 5.6}}}, {"quantity": "shift from free SiMe3(NMe2)'s C bonded to 3 H and Si, in eV", "methods_and_checks": ["Plane-wave PAW DFT in VASP 6.6.1, as the difference of total energies with and without a core hole, corrected on a surface for the hole's periodic images. Each functional takes the same structure, which r²SCAN+rVV10 in our DFT code relaxed, mostly from a learned potential's proposal. Each element's binding energies are tied to one measured line, so the functionals' agreement on their size shows little, and it's their changes between members that test them. The runs have a frozen core, and on our test molecules r²SCAN's 2p shifts of Al, Si, P and S were on average 6 to 7% larger than all-electron PySCF's, by up to 0.6 eV, and some metals' were off by as large a share or more. A small shift whose initial- and final-state parts nearly cancel can be off by a larger one. A member with unlike atoms of an element gives the sort that its note names. Unless the quantity names an element, that atom can be of another element from one member to the next, as the one that binds comes first. Outside metals each face has its own zero, its vacuum level, so a change of binding energy between faces includes that of their potentials, and spectra wouldn't show it as it stands. Members can differ in their site and coverage, and their own records have the known errors."], "members": [{"member": "bare Ru(0001)", "note": "1s of C in SiMe3(NMe2), bonded to 3 H and Si; counted from free SiMe3(NMe2)'s C bonded to 3 H and Si (the one at 289.62 eV in r²SCAN, 1.88 Å from its heavy neighbour); its own record has a doubt; its sort is unchecked against measurements. With a hole in every cell the work function is under 2 eV, so the species probably draws too many electrons. Of its like atoms that share a line, only the one with the hole gives the shift. They differ in the gas, so a step to another member can include a change of atom.", "r²SCAN": 0.56, "RPBE": 0.3, "PBEsol": 0.47}, {"member": "Ru(0001), with a full layer of H in fcc hollows", "note": "1s of C in SiMe3(NMe2) (which has no bond to the surface), bonded to 3 H and Si; counted from free SiMe3(NMe2)'s C bonded to 3 H and Si; its own record has a doubt; its sort is unchecked against measurements. With a hole in every cell the work function is under 2 eV, so the species probably draws too many electrons.", "r²SCAN": -0.91, "RPBE": -0.96, "PBEsol": -0.91}, {"member": "Ru(0001), with a quarter layer of O in hcp hollows (2×2)", "note": "1s of C in SiMe3(NMe2), bonded to 3 H and Si; the mean of 2 at -0.14 and 1 at -0.71 in r²SCAN; counted from free SiMe3(NMe2)'s C bonded to 3 H and Si; its own record has a doubt; its sort is unchecked against measurements. With a hole in every cell the work function is under 2 eV, so the species probably draws too many electrons.", "r²SCAN": -0.33, "RPBE": -0.41, "PBEsol": -0.31}], "agreement": {"margin": 0.1, "all methods": {"on_each_member's_sign": {"agree": 3, "disagree": 0}, "on_each_pair's_order": {"agree": 3, "disagree": 0}}, "RPBE against r²SCAN": {"on_each_member's_sign": {"agree": 3, "disagree": 0}, "on_each_pair's_order": {"agree": 3, "disagree": 0}, "mean_difference": -0.13, "mean_absolute_difference_as_percent_of_the_mean_size": 21.7, "mean_absolute_difference_in_changes_between_members_as_percent_of_their_mean_size": 14.3}, "PBEsol against r²SCAN": {"on_each_member's_sign": {"agree": 3, "disagree": 0}, "on_each_pair's_order": {"agree": 3, "disagree": 0}, "mean_difference": -0.0233, "mean_absolute_difference_as_percent_of_the_mean_size": 6.1, "mean_absolute_difference_in_changes_between_members_as_percent_of_their_mean_size": 7.5}}}, {"quantity": "shift from the substrate's own line, of a surface atom that the species has changed, in eV", "methods_and_checks": ["Plane-wave PAW DFT in VASP 6.6.1, as the difference of total energies with and without a core hole, corrected on a surface for the hole's periodic images. Each functional takes the same structure, which r²SCAN+rVV10 in our DFT code relaxed, mostly from a learned potential's proposal. Each element's binding energies are tied to one measured line, so the functionals' agreement on their size shows little, and it's their changes between members that test them. The runs have a frozen core, and on our test molecules r²SCAN's 2p shifts of Al, Si, P and S were on average 6 to 7% larger than all-electron PySCF's, by up to 0.6 eV, and some metals' were off by as large a share or more. A small shift whose initial- and final-state parts nearly cancel can be off by a larger one. A member with unlike atoms of an element gives the sort that its note names. Unless the quantity names an element, that atom can be of another element from one member to the next, as the one that binds comes first. Outside metals each face has its own zero, its vacuum level, so a change of binding energy between faces includes that of their potentials, and spectra wouldn't show it as it stands. Members can differ in their site and coverage, and their own records have the known errors."], "members": [{"member": "bare Ru(0001)", "note": "3d5/2 of surface Ru bonded to 9 Ru, and to N of the species; its sort is unchecked against measurements", "r²SCAN": -0.25, "RPBE": -0.24, "PBEsol": -0.2}, {"member": "Ru(0001), with a quarter layer of O in hcp hollows (2×2)", "note": "3d5/2 of surface Ru bonded to H and 9 Ru; its sort is unchecked against measurements", "r²SCAN": -0.44, "RPBE": -0.42, "PBEsol": -0.38}], "agreement": {"margin": 0.1, "all methods": {"on_each_member's_sign": {"agree": 2, "disagree": 0}, "on_each_pair's_order": {"agree": 1, "disagree": 0}}, "RPBE against r²SCAN": {"on_each_member's_sign": {"agree": 2, "disagree": 0}, "on_each_pair's_order": {"agree": 1, "disagree": 0}, "mean_difference": 0.015, "mean_absolute_difference_as_percent_of_the_mean_size": 4.3, "mean_absolute_difference_in_changes_between_members_as_percent_of_their_mean_size": 5.3}, "PBEsol against r²SCAN": {"on_each_member's_sign": {"agree": 2, "disagree": 0}, "on_each_pair's_order": {"agree": 1, "disagree": 0}, "mean_difference": 0.055, "mean_absolute_difference_as_percent_of_the_mean_size": 15.9, "mean_absolute_difference_in_changes_between_members_as_percent_of_their_mean_size": 5.3}}}]}